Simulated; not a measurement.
{"material": "amorphous Ga₆₆Mg₁₉Zn₁₀In₅ oxide", "family": "amorphous oxide semiconductors", "design": {"base": "Ga", "second": "In", "second_percent": 5, "third": "Zn", "third_percent": 10, "fourth": "Mg", "fourth_percent": 19}, "nominal_atomic_percent": {"Ga": 28.03, "In": 2.12, "Mg": 8.07, "O": 57.54, "Zn": 4.25}, "method": "One cell of this glass, which learned potentials quenched from the melt and DFT then relaxed. One cell's values scatter about the glass's. Springs kept the hot anions from pairing. So fast a quench leaves more disorder than a real glass has, and the composition may really crystallise or unmix. VASP then calculated the cells in r²SCAN+rVV10 at one k-point, without spin. A cell counts as relaxed if no force is over 0.15 eV/Å. A learned potential proposes how the ions follow a strain or a field, and directions in which it slides are pinned. That can leave one cell's modulus a fifth too high. The moduli are Voigt's averages, an upper bound. Neighbours are counted within 1.32 times the cation's usual distance to its three nearest anions, and their means are over the cations. The mean bond length averages each kind of bond's median. The formation energy is from the elements' crystals and molecules, whose runs had their own cutoff and k-meshes, with no correction. The electrons' responses are plain r²SCAN's. The spectrum is of independent electrons on a finer mesh, with the empty bands raised by HSE06's shift. Tauc's line is fitted where α is 30,000 to 200,000 per cm, and no gap is given where it ends well below the cells' lowest transitions. The index is at 633 nm, from ε∞ in a finite field, with that spectrum's dispersion.", "check_against_measurements": {"summary": "Against measurements on dense films and bulk glasses of oxides and oxynitrides, this method's mean error, and its root-mean-square error in a change, were: density 1% low and 5% (45 cases); Young's modulus 18% low and 21% (29 cases); index 1% high and 3% (34 cases); dielectric constant κ 3% low and 37% (76 cases); Tauc gap 13% low and 23% (31 cases, and 1 with no value). Over amorphous materials of all sorts, they were 1% high and 2% for 50 bond lengths, and 1% high and 13% for 53 coordination numbers. No formation energy or thermal conductivity was compared.", "properties": {"density": {"bar": "met", "least_change_taken_as_resolved": "12%"}, "Young's modulus": {"bar": "missed, with an error in a change of 21% (23% among films), against a bar of 11% and 64% for predicting no change", "least_change_taken_as_resolved": "26%"}, "refractive index": {"bar": "missed, with an error in a change of 4.1% among films, against a bar of 3.5% and 19% for predicting no change", "least_change_taken_as_resolved": "7%"}, "dielectric constant κ": {"bar": "missed, with an error in a change of 37% (45% among films), against a bar of 15% and 90% for predicting no change", "least_change_taken_as_resolved": "57%"}, "mean bond length": {"bar": "missed, with an error in a change of 2.7% among films, against a bar of 2% and 22% for predicting no change", "least_change_taken_as_resolved": "4%"}, "mean coordination number": {"bar": "missed, with an error in a change of 13% (15% among films), against a bar of 10% and 69% for predicting no change", "least_change_taken_as_resolved": "17%"}}}, "atoms_in_the_cell": {"Ga": 28, "In": 2, "Mg": 8, "O": 57, "Zn": 4}, "density_g_per_cm3": 5.199, "youngs_modulus_gpa": 125.417, "mean_coordination": 4.762, "mean_bond_length_angstrom": 1.958, "formation_energy_ev_per_atom": -2.134, "static_dielectric_constant": 12.965, "refractive_index": 1.897, "bulk_modulus_gpa": 112.456, "shear_modulus_gpa": 47.719, "electronic_dielectric_constant": 3.491, "hse06_gap_between_levels_at_gamma_ev": 3.467, "failures": [], "structure_from_the_learned_potential": {"cubic_cell_side_angstrom": 10.502, "positions_angstrom": {"Ga": [[5.557, 0.812, 9.009], [7.705, 8.841, 0.704], [3.599, 2.196, 5.376], [3.131, 4.689, 2.141], [4.717, 9.845, 6.558], [3.263, 5.898, 9.817], [2.662, 7.807, 2.299], [0.149, 5.547, 2.556], [8.449, 2.003, 4.1], [2.58, 1.912, 9.967], [1.593, 3.187, 7.256], [0.284, 0.939, 1.644], [9.894, 8.284, 5.549], [1.922, 5.339, 5.25], [9.961, 9.966, 9.565], [9.824, 4.997, 7.506], [5.653, 6.609, 1.257], [10.196, 8.753, 2.334], [2.553, 9.408, 10.039], [8.711, 2.172, 9.059], [2.171, 8.582, 5.362], [5.366, 2.283, 2.939], [6.901, 7.529, 6.237], [8.16, 4.89, 0.59], [7.907, 6.932, 3.104], [7.708, 1.449, 1.103], [4.305, 5.34, 6.833], [0.942, 0.028, 7.45]], "In": [[6.406, 2.522, 6.317], [6.776, 9.858, 3.694]], "Mg": [[0.555, 4.559, 9.993], [1.608, 7.291, 8.029], [8.129, 5.067, 5.123], [2.901, 0.221, 2.672], [9.062, 7.36, 8.665], [0.829, 0.941, 4.555], [4.894, 7.281, 4.166], [7.942, 10.395, 7.186]], "O": [[9.631, 3.656, 8.715], [7.911, 6.037, 9.683], [0.864, 10.119, 2.985], [3.028, 3.777, 6.174], [0.929, 7.273, 2.368], [2.97, 5.745, 8.018], [9.931, 4.712, 1.093], [4.298, 9.898, 9.543], [7.373, 3.22, 0.062], [0.161, 6.126, 8.694], [2.652, 1.422, 4.111], [3.214, 8.603, 3.894], [7.14, 1.688, 8.126], [8.464, 8.464, 6.739], [0.402, 8.876, 8.267], [7.623, 0.628, 5.162], [5.173, 2.908, 4.626], [9.386, 1.414, 0.233], [5.705, 4.258, 7.293], [10.046, 1.821, 3.266], [7.224, 2.29, 2.693], [4.616, 1.194, 6.593], [8.047, 10.212, 1.986], [5.048, 0.442, 2.734], [9.284, 5.737, 3.739], [2.0, 1.562, 1.192], [0.617, 9.72, 5.661], [6.778, 6.431, 4.748], [3.056, 9.107, 6.869], [5.993, 8.156, 0.259], [4.466, 3.463, 1.85], [8.353, 5.856, 6.914], [2.586, 7.622, 9.756], [3.624, 6.179, 5.319], [6.109, 9.847, 7.803], [6.463, 0.521, 0.114], [6.259, 8.004, 2.763], [1.326, 1.558, 6.489], [0.279, 9.683, 0.657], [8.388, 9.017, 9.523], [5.684, 6.963, 7.537], [1.737, 4.849, 3.416], [4.387, 2.189, 9.591], [4.002, 6.438, 2.306], [8.171, 3.217, 5.428], [2.231, 5.02, 0.572], [7.033, 5.58, 1.927], [0.572, 4.434, 6.264], [8.846, 7.641, 1.547], [5.012, 5.521, 10.304], [1.756, 3.262, 9.047], [5.711, 8.834, 5.329], [3.156, 9.283, 1.326], [0.999, 7.138, 5.759], [9.61, 0.664, 8.122], [1.805, 0.375, 9.158], [9.021, 8.466, 3.957]], "Zn": [[5.4, 8.32, 8.908], [5.389, 3.56, 0.027], [6.782, 5.397, 8.361], [5.077, 9.89, 0.979]]}}, "structure_relaxed_by_dft": {"cubic_cell_side_angstrom": 10.427, "positions_angstrom": {"Ga": [[5.436, 0.866, 8.975], [7.482, 8.946, 0.609], [3.528, 2.163, 5.329], [3.155, 4.598, 2.138], [4.644, 9.74, 6.485], [3.237, 5.81, 9.677], [2.61, 7.619, 2.356], [0.183, 5.396, 2.603], [8.357, 2.104, 4.028], [2.743, 1.719, 9.869], [1.522, 3.215, 7.274], [0.339, 1.336, 1.742], [9.754, 8.255, 5.529], [1.916, 5.285, 5.272], [10.04, 10.075, 9.555], [9.756, 5.253, 7.638], [5.606, 6.602, 1.224], [10.072, 8.694, 2.208], [2.264, 9.266, 10.076], [8.623, 2.239, 8.832], [2.099, 8.541, 5.3], [5.347, 2.232, 2.895], [6.875, 7.42, 6.191], [8.157, 4.756, 0.598], [7.851, 6.835, 3.027], [7.724, 1.407, 1.055], [4.345, 5.259, 6.757], [0.854, 0.028, 7.321]], "In": [[6.375, 2.39, 6.223], [6.777, 9.721, 3.685]], "Mg": [[0.657, 4.396, 9.972], [1.679, 7.295, 7.852], [8.077, 5.022, 5.12], [2.856, 0.12, 2.658], [9.51, 7.352, 9.799], [0.774, 1.01, 4.532], [4.872, 7.201, 4.136], [7.802, 10.013, 7.745]], "O": [[9.667, 3.673, 8.611], [8.066, 5.903, 9.593], [0.697, 10.176, 2.717], [2.977, 3.742, 6.123], [0.855, 7.17, 2.481], [2.926, 5.629, 7.896], [9.926, 4.537, 1.118], [3.852, 0.01, 9.791], [7.459, 3.089, 10.369], [0.377, 6.132, 8.894], [2.6, 1.342, 4.064], [3.162, 8.587, 3.854], [7.047, 1.543, 8.052], [8.236, 8.618, 6.48], [0.379, 8.792, 8.037], [7.43, 0.755, 4.946], [5.102, 2.897, 4.562], [9.504, 1.286, 0.288], [5.785, 4.195, 7.193], [10.04, 2.095, 3.313], [7.203, 2.382, 2.556], [4.554, 1.153, 6.536], [8.074, 10.142, 1.979], [5.012, 0.398, 2.692], [9.16, 5.586, 3.655], [2.083, 1.625, 1.212], [0.561, 9.696, 5.466], [6.711, 6.353, 4.659], [2.965, 9.045, 6.832], [5.807, 8.159, 0.173], [4.481, 3.404, 1.764], [8.308, 5.945, 6.801], [3.036, 7.701, 9.385], [3.599, 6.156, 5.276], [5.778, 9.655, 7.98], [6.478, 0.41, 0.094], [6.224, 7.934, 2.671], [1.313, 1.584, 6.441], [0.425, 8.844, 0.32], [8.414, 9.064, 9.449], [5.595, 6.829, 7.434], [1.765, 4.724, 3.427], [4.465, 2.406, 9.357], [4.014, 6.338, 2.345], [8.151, 3.199, 5.463], [2.219, 5.121, 0.619], [6.971, 5.492, 1.84], [0.541, 4.539, 6.355], [8.712, 7.598, 1.336], [5.017, 5.526, 10.164], [1.848, 3.148, 9.051], [5.632, 8.744, 5.281], [3.059, 9.06, 1.342], [0.955, 7.097, 5.711], [9.487, 0.713, 8.037], [1.465, 0.36, 9.189], [8.943, 8.333, 3.836]], "Zn": [[4.949, 8.062, 8.823], [5.446, 3.614, 10.414], [6.825, 5.427, 8.266], [4.896, 9.853, 0.965]]}}, "run_times": ["melt and quench on the learned potential PET-MAD-S 1.6 (with VASP's single points, to correct its pressure), 6 runs (99 to 101 atoms): 1,807 to 3,764 s each on 16 vCPUs (AMD EPYC, Intel Xeon).", "r²SCAN+rVV10 relaxation in VASP, 6 runs (99 to 101 atoms): 641 to 3,302 s each on 16 vCPUs (AMD EPYC, Intel Xeon).", "r²SCAN response to a field in VASP, 4 runs (99 to 101 atoms): 2,350 to 2,851 s each on 16 vCPUs (AMD EPYC).", "r²SCAN+rVV10 force constants in VASP, 4 runs (99 to 101 atoms): 1,306 to 1,602 s each on 16 vCPUs (AMD EPYC).", "r²SCAN+rVV10 elastic constants in VASP, 6 runs (99 to 101 atoms): 1,665 to 3,200 s each on 16 vCPUs (AMD EPYC, Intel Xeon).", "HSE06 levels in VASP, 4 runs (99 to 101 atoms): 309 to 505 s each on 16 vCPUs (AMD EPYC).", "r²SCAN optical spectrum in VASP, 4 runs (99 to 101 atoms): 1,723 to 2,772 s each on 16 vCPUs (AMD EPYC, Intel Xeon)."]}